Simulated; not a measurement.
{"formula": "HfRhAu", "space_group": "P4/nmm", "property": "relaxed structure and formation energy", "method": {"name": "r²SCAN", "program": "our DFT code", "known_error": "On alloys and other crystals with few anions or none in our tests, it missed measured formation enthalpies by 0.05 eV per atom and volumes by 1.5% on average. Its competing phases and elements may have used any of our builds. Put on one zero, their energies agreed within 0.13 meV per atom in nine of ten, but about one magnetic run in fifty ended in another state."}, "notes": ["A learned potential took the relaxation's first steps, and DFT finished it. No distortion of lower symmetry was looked for, except any that an order of spins or orbitals brings, so the crystal may be unstable against one.", "The values with spin–orbit coupling rest on a further run, with no atom moved. All the others leave it out. In our tests on six compounds, our DFT code and VASP differed by 0.01 eV per atom on average in the coupling's effect on the formation energy.", "The hull is built from a list of measured and predicted phases of these elements, in the same method. Most of those were relaxed by a learned potential and then loosely by DFT, which in a few left the potential's cell as it was.", "In our tests the cohesive energies of 22 transition metals missed by 0.4 eV per atom on average, and a compound carries its elements' errors in proportion.", "The states at the Fermi level are averaged over about 0.1 eV.", "The formation energy is relative to hcp Hf, fcc Rh and fcc Au.", "Our list of phases has no other structure of this formula, so none was compared."], "values": {"formation_energy_eV_per_atom": -0.729, "energy_above_hull_meV_per_atom": 53, "cohesive_energy_eV_per_atom": 5.8, "band_gap_eV": 0.0, "states_at_fermi_level_per_eV_per_atom": 0.51, "unenhanced_sommerfeld_coefficient_mJ_per_K2_per_mol_of_atoms": 1.2, "density_g_per_cm3": 15.27, "volume_Å3_per_atom": 17.34, "magnetic_order": "none", "formation_energy_with_spin_orbit_eV_per_atom": -0.74, "band_gap_with_spin_orbit_eV": 0.0, "states_at_fermi_level_with_spin_orbit_per_eV_per_atom": 0.55, "dimensions_of_bonding": 3, "is_polar": false, "nearest_neighbours_Å": {"Hf–Rh": 2.7, "Rh–Au": 2.8}, "neighbours": {"Hf": "5 Rh (4 at 2.70 and 1 at 2.82 Å), 5 Au (4 at 2.93 and 1 at 3.15 Å) and 4 Hf at 3.44 Å", "Rh": "5 Hf (4 at 2.70 and 1 at 2.82 Å), 1 Au at 2.80 Å and 4 Rh at 2.94 Å", "Au": "1 Rh at 2.80 Å, 4 Au at 2.87 Å and 5 Hf (4 at 2.93 and 1 at 3.15 Å)"}, "lowest_mixture_of_other_formulas": [{"formula": "Hf2RhAu3", "space_group": "P4mm", "share_of_atoms": 0.6, "formation_energy_eV_per_atom": -0.715, "structure_is_from": "OQMD"}, {"formula": "Hf3Rh5", "space_group": "Pbam", "share_of_atoms": 0.267, "formation_energy_eV_per_atom": -0.945, "structure_is_from": "the Materials Project"}, {"formula": "HfRh2Au", "space_group": "P4/mmm", "share_of_atoms": 0.133, "formation_energy_eV_per_atom": -0.753, "structure_is_from": "Alexandria"}], "energy_above_that_mixture_meV_per_atom": 53}, "structure": {"origin_choice": 2, "cell": {"a": 3.443, "c": 8.775}, "sites": [["Hf", "2c", 0.25, 0.25, 0.2271], ["Rh", "2c", 0.25, 0.25, 0.9057], ["Au", "2c", 0.25, 0.25, 0.5866]], "relaxed_in": "r²SCAN", "before_relaxation": {"source": "a calculated one from the Open Quantum Materials Database", "space_group": "P4/nmm", "origin_choice": 2, "cell": {"a": 3.473, "c": 8.776}, "sites": [["Hf", "2c", 0.25, 0.25, 0.2275], ["Rh", "2c", 0.25, 0.25, 0.9054], ["Au", "2c", 0.25, 0.25, 0.5865]]}}, "notes_on_the_results": {"notes": ["No lower state came from starting with parallel or opposed spins."]}, "run_times": {"relaxation_and_ground_state": ["The learned potential PET-MAD, first guess at the structure, which DFT may not use (6 atoms): 10 s on 4 vCPUs (Intel Xeon).", "Our DFT code, r²SCAN single point, 12 runs: from 8 s (6 atoms, 294 k-points, light settings) to 35 s (12 atoms, 150 k-points, spin-polarised, light settings) on 4 vCPUs (AMD EPYC), summing to 3.3 min.", "Our DFT code, r²SCAN single point (12 atoms, 144 k-points, spin-polarised, light settings): 16 s on 16 vCPUs (AMD EPYC).", "Our DFT code, r²SCAN relaxation (6 atoms, 384 k-points, 5 steps): 15 s on 4 vCPUs (AMD EPYC).", "Our DFT code, r²SCAN single point with band energies (6 atoms, 384 k-points, bands at 205 k-points): 15 s on 4 vCPUs (AMD EPYC).", "Our DFT code, r²SCAN single point with density of states (6 atoms, 216 k-points, 1,728-point k-mesh for the density of states): 16 s on 4 vCPUs (AMD EPYC).", "Our DFT code, r²SCAN+SOC single point with density of states (6 atoms, 216 k-points, 1,728-point k-mesh for the density of states): 23 s on 16 vCPUs (AMD EPYC).", "Together these used 27 vCPU-minutes."]}}